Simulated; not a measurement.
{"formula": "Zr8Te2S", "space_group": "C2/m", "property": "relaxed structure and formation energy", "method": {"name": "r²SCAN", "program": "dft", "known_error": "On compounds other than oxides and halides in our tests, it missed measured formation enthalpies by 0.06 eV per atom and volumes by 1.6% on average. Its competing phases and elements may have used any of our builds. Put on one zero, their energies agreed within 0.13 meV per atom in nine of ten, but about one magnetic run in fifty ended in another state."}, "notes": ["A learned potential took the relaxation's first steps, and DFT finished it. No distortion of lower symmetry was looked for, except any that an order of spins or orbitals brings, so the crystal may be unstable against one.", "The values with spin–orbit coupling rest on a further run, with no atom moved. All the others leave it out.", "The hull is built from a list of measured and predicted phases of these elements, in the same method. Most of those were relaxed by a learned potential and then loosely by DFT, which in a few left the potential's cell as it was.", "In our tests the cohesive energies of 22 transition metals missed by 0.4 eV per atom on average, and a compound carries its elements' errors in proportion.", "The states at the Fermi level are averaged over about 0.1 eV.", "A label such as Zr1 counts that element's sites, in the structure's order.", "Our list of phases has no other structure of this formula, so none was compared."], "values": {"formation_energy_eV_per_atom": -0.72, "energy_above_hull_meV_per_atom": 40, "cohesive_energy_eV_per_atom": 5.54, "band_gap_eV": 0.0, "states_at_fermi_level_per_eV_per_atom": 0.62, "unenhanced_sommerfeld_coefficient_mJ_per_K2_per_mol_of_atoms": 1.47, "density_g_per_cm3": 6.91, "volume_Å3_per_atom": 22.22, "magnetic_order": "none", "formation_energy_with_spin_orbit_eV_per_atom": -0.717, "band_gap_with_spin_orbit_eV": 0.0, "states_at_fermi_level_with_spin_orbit_per_eV_per_atom": 0.62, "dimensions_of_bonding": 3, "is_polar": false, "nearest_neighbours_Å": {"Zr–S": 2.57, "Zr–Zr": 2.87, "Zr–Te": 2.92}, "neighbours": {"Zr1": "8 Zr at 2.87 to 3.53 Å and 2 Te at 2.94 Å", "Zr2": "1 S at 2.60 Å, 3 Te (2 at 2.96 and 1 at 3.08 Å) and 6 Zr (2 at 3.16, 2 at 3.50 and 2 at 3.67 Å)", "Zr3": "3 Te (2 at 2.92 and 1 at 3.19 Å) and 8 Zr at 3.06 to 3.53 Å", "Zr4": "2 S at 2.57 Å (95° apart), 1 Te at 3.13 Å and 8 Zr at 3.15 to 3.50 Å", "Te": "9 Zr at 2.92 to 3.19 Å", "S": "6 Zr (4 at 2.57 and 2 at 2.60 Å) [SZr₆ octahedron, angles 85 to 95°]"}, "lowest_mixture_of_other_formulas": [{"formula": "Zr3Te", "space_group": "I-4", "share_of_atoms": 0.727, "formation_energy_eV_per_atom": -0.577, "structure_is_from": "the Materials Project"}, {"formula": "Zr2S", "space_group": "Pnnm", "share_of_atoms": 0.273, "formation_energy_eV_per_atom": -1.25, "structure_is_from": "the Materials Project"}], "energy_above_that_mixture_meV_per_atom": 40}, "structure": {"cell": {"a": 16.53, "b": 3.8, "c": 7.812, "beta": 95.05}, "sites": [["Zr", "4i", 0.0872, 0, 0.5161], ["Zr", "4i", 0.158, 0, 0.0356], ["Zr", "4i", 0.297, 0, 0.6478], ["Zr", "4i", 0.4883, 0, 0.7771], ["Te", "4i", 0.3238, 0, 0.2488], ["S", "2a", 0, 0, 0]], "relaxed_in": "r²SCAN", "before_relaxation": {"source": "a calculated one from the Alexandria database", "space_group": "C2/m", "cell": {"a": 16.593, "b": 3.807, "c": 7.813, "beta": 95.1}, "sites": [["Zr", "4i", 0.0877, 0, 0.5178], ["Zr", "4i", 0.1573, 0, 0.0352], ["Zr", "4i", 0.2977, 0, 0.6493], ["Zr", "4i", 0.4893, 0, 0.7763], ["Te", "4i", 0.3229, 0, 0.2488], ["S", "2a", 0, 0, 0]]}}, "notes_on_the_results": {"notes": ["Through its 1 to 3 Te and 0 to 2 S, each Zr shares edges with 2 to 6 Zr, and corners with 12 to 17 Zr (Zr–Te/S–Zr 60 to 180°).", "The formation energy is relative to ω-Zr (lower in r²SCAN than its usual form), trigonal Te and orthorhombic S₈.", "The relaxed crystal is itself among the listed phases, one from Alexandria.", "No lower state came from starting with parallel or opposed spins."]}, "run_times": {"relaxation_and_ground_state": ["The learned potential PET-MAD, first guess at the structure, which DFT may not use (11 atoms): 12 s on 4 vCPUs (Intel Xeon).", "r²SCAN single point, 2 runs (11 atoms): 9 s (162 k-points, light settings) and 12 s (36 k-points, spin-polarised) on 4 vCPUs (AMD EPYC).", "r²SCAN single point, 10 runs (11 atoms): from 6 s to 19 s (both of those: 162 k-points, spin-polarised, light settings) on 16 vCPUs (AMD EPYC), summing to 2.2 min.", "r²SCAN relaxation (11 atoms, 160 k-points, 7 steps): 16 s on 16 vCPUs (AMD EPYC).", "r²SCAN single point with band energies (11 atoms, 200 k-points, bands at 282 k-points): 18 s on 16 vCPUs (AMD EPYC).", "r²SCAN single point with density of states (11 atoms, 80 k-points, 640-point k-mesh for the density of states): 10 s on 16 vCPUs (AMD EPYC).", "r²SCAN+SOC single point with density of states (11 atoms, 80 k-points, 640-point k-mesh for the density of states): 53 s on 16 vCPUs (AMD EPYC).", "Together these used 63 vCPU-minutes."]}}